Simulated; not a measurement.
{"formula": "GaAlN2", "space_group": "I-42d", "property": "self-trapping of a carrier as a small polaron", "of": {"carrier": "electron"}, "method": {"name": "r²SCAN supercell at one k-point, searched from several distortions in PBEsol, with the carrier's self-interaction avoided by taking its energy from an orbital of the distorted, neutral cell and its forces from a run with a twentieth of it", "program": "VASP 6.6.1, with our DFT code for the permittivities", "known_error": "In 34 cases in oxides and halides, of which only three were free holes, it agreed with measurement on whether a carrier traps itself."}, "notes": ["A starting distortion around a single atom was calculated for Ga, and for no other element.", "The remaining notes are on the crystal's structure and ground state.", "The gap in r²SCAN is typically 20 to 30% too narrow, by our tests."], "caution": "The crystal's structure or ground state is in some doubt; see the notes after the results.", "values": {"trapping_energy_eV": 0.0}, "structure": {"cell": {"a": 4.432, "c": 8.871}, "sites": [["Ga", "4a", 0, 0, 0], ["Al", "4b", 0, 0, 0.5], ["N", "8d", 0.2626, 0.25, 0.125]], "relaxed_in": "r²SCAN", "starting_structure": "a calculated one from the Alexandria database"}, "ground_state": {"method": "r²SCAN", "program": "our DFT code", "energy_above_hull_meV_per_atom": 14, "magnetic_order": "none"}, "notes_on_the_results": {"notes": ["The supercell has 80 atoms, and its images lie 9.9 Å apart. In that cell, at one mean-value k-point, away from Γ, VASP relaxed two starting distortions with PBEsol, in which none bound the electron, and then the likeliest of them with r²SCAN. In r²SCAN, at that k-point, the undistorted cell's lowest empty orbital is 69% on N, 24% on Ga and 6% on Al, counting only what lies within spheres about the atoms, which would miss much of it if it is s-like.", "No self-trapped electron was found. From the likeliest starting structure it spread too far to count as localised in both functionals, even when the forces that it exerts on the atoms were artificially increased. So the trapping energy is given as 0. A large polaron, wider than the cell, isn't ruled out.", "The remaining notes are on the crystal's structure and ground state.", "Another structure of this formula, one from the Materials Project in space group P3m1, lies 6 meV per atom below the crystal."]}, "run_times": {"this_property": ["Our DFT code, r²SCAN single point (8 atoms, 5×5×5 k-mesh): 5 s on 4 vCPUs (AMD EPYC).", "Our DFT code, r²SCAN DFPT Γ-point phonons, permittivity and Born charges with their ground state (8 atoms, 5×5×5 k-mesh, further k-points of its own for the field's response): 22 s on 4 vCPUs (AMD EPYC).", "pydefect, finite-size charge corrections: 2 s on 4 vCPUs (Intel Xeon)."]}}